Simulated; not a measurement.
{"step": "NbH3Cp2* → NbH2Cp2* + H*", "abbreviations": {"Cp": "cyclopentadienyl, C5H5"}, "face": "NbSi₂(10-12)", "about": "Part of a network of reactions for the thermal atomic layer deposition of NbSi2 on itself. The slab was cut from the crystal at rev-vdW-DF2's lattice (a = 4.810, c = 6.607 Å), and is 7.6 Å thick, with its lowest 52% of atoms held and Si outermost. In rev-vdW-DF2 it had the lowest surface energy, by only 1 to 3%, of 24 endings of 6 low-index faces that aren't polar, each in its smallest cell, at chemical potentials midway between those of the film's equilibria with its two neighbouring solids. In rev-vdW-DF2's tests of this slab with Cl, CO and an adatom, a finer k-mesh than the energies' moved an energy of adsorption by up to 0.006 eV (0.5%), a wider cell (where the site was the same) by 0.01 eV (1.0%), and more held layers by 0.03 eV (2.5%), where the percentages are of those energies' mean size.", "method": "Plane-wave PAW DFT in our DFT code. rev-vdW-DF2 made the structures and vibrations, from starts that learned potentials proposed, and r²SCAN+rVV10, optB88-vdW and RPBE are single points on those structures. optB88-vdW is close kin to rev-vdW-DF2, so their agreement shows little, and RPBE has no dispersion, so it binds large fragments too weakly. A star marks what is adsorbed. Each fragment is alone in its cell on a clean face, where a film that grows is crowded and rough. Energies are electronic, with no zero-point energy unless they say so. The slab is Nb36Si80, with its lowest 60 atoms held, in a cell of 2.05 nm² by 25 Å, with a dipole correction. Its k-mesh is 2×2 shifted for structures and 2×2 shifted for energies, which are extrapolated from a Gaussian smearing of 0.2 eV. Each energy had a search for lower electronic states. rev-vdW-DF2's also tested for a magnet, and the other methods have spin only where it found one. Wavenumbers are with the slab held still, so by the reduced mass the stretch of a bond to one of its atoms is too low, by up to about half where that atom is much the lighter. Reactants and products are each at their lowest found, and apart, from runs that aren't among those timed here. Free molecules and solids were relaxed in rev-vdW-DF2 too, in cells and meshes of their own, and each method has one cutoff for them and the slab. Atoms count as bonded within 1.22 times the sum of their covalent radii plus 0.1 Å, and hollows of different stacking aren't told apart.", "search": "The learned potential PET-MAD began 18 scans and 40 guesses with the bonds half made, and refined the lowest, which it also tried at 24 other places. Another learned potential climbed from 32 copies of the lowest tops. DFT tried 3 of the lowest paths, and a lower one may exist. Moves between sites and conformers are taken to be faster than the step. One calculator jumped between all these structures, which is the likely cause of any warning on its trajectory's energy.", "known_errors": ["Against 15 barriers of small molecules on Ru, Rh, Ir and NiAl, derived from measurements (three are those of functionals that match molecular beams, one of them RPBE), the mean absolute error was 0.41 eV (46% of the mean size) in rev-vdW-DF2, 0.50 (55%) in r²SCAN+rVV10, 0.35 (39%) in optB88-vdW and 0.16 (18%) in RPBE. On average rev-vdW-DF2 put the 7 from the gas 0.56 eV (77%) too low, the 5 splittings on the surface 0.29 eV (31%) too low and the 3 recombinations 0.28 eV (22%) too high. In rev-vdW-DF2, 29 differences between them of over 0.2 eV (0.87 on average) were 58% off, and 86% had the right sign. So rev-vdW-DF2 missed our pass mark (0.2 eV and 25%, with differences under 50% off and 85% right in sign). RPBE met it. Trends between faces are barely tested. No measured case had a halogen, a precursor or a large ligand, or was on Mo or a silicide.", "In all 26 whole reactions that were checked against tabulated enthalpies (of metal halides, carbonyls and RuO₄), all four methods put the way from the gaseous precursor to the film too far uphill, by a mean 1.6 to 1.9 eV a molecule (47% to 57% of the mean size). Their spread doesn't show this error, and how it's shared among the steps is unknown.", "A random 162 steps were searched again on PET-MAD alone, about three times as hard and from another seed. In rev-vdW-DF2 its top was over 0.1 eV lower (about 14% of a typical barrier) in 24, and that much higher in 11. Only 10 of the lower ones were converged saddles that lead to the products, and those were at most 0.5 eV lower.", "As a test of the program alone, VASP made r²SCAN+rVV10 single points on the same structures for 1099 steps of smaller fragments without spin. Its barriers differed from our DFT code's by a mean 0.004 eV (0.6% of their mean size), and by at most 0.03."], "outcome": "The top is a saddle that was converged on DFT's forces, with a negative curvature along its mode. DFT relaxations from its two sides gave the structures before and after it. Those could stop at 0.05 eV/Å, so either may be a shelf and no true minimum.", "top_above_the_reactants_eV": {"rev-vdW-DF2": 0.28, "r²SCAN+rVV10": 0.25, "optB88-vdW": 0.42, "RPBE": 0.78, "range": "0.53 eV, 123% of their mean size (0.17 eV without RPBE)"}, "top_above_the_free_molecule_eV": {"rev-vdW-DF2": -1.22, "r²SCAN+rVV10": -1.39, "optB88-vdW": -1.13, "RPBE": 0.62, "range": "2.01 eV, 184% of their mean size (0.26 eV without RPBE)", "signs": "differ, but only by RPBE's"}, "reaction_energy_eV": {"rev-vdW-DF2": -1.08, "r²SCAN+rVV10": -1.2, "optB88-vdW": -1.03, "RPBE": -0.94, "range": "0.26 eV, 24% of their mean size (0.17 eV without RPBE)", "signs": "agree"}, "rates": {"about": "By transition-state theory, at kT/h over the highest in free energy of the top and the two sides, with no tunnelling, diffusion or count of equivalent paths. Where two fragments meet, a constant is per site, and is to be multiplied by both coverages. The adsorbate's atoms vibrate harmonically on a rigid slab, with imaginary modes and those under 50 cm⁻¹ raised to that, which understates the entropy of what is loosely bound.", "°C": [200, 300, 400], "forward": {"rev-vdW-DF2_zero_point_change_to_the_top_eV": -0.11, "rev-vdW-DF2_prefactor_over_the_top_at_300_°C_per_s": "1.3e+12", "log10_rate_constant_per_s": {"rev-vdW-DF2": [10.2, 10.6, 10.8], "r²SCAN+rVV10": [10.6, 10.9, 11.1], "optB88-vdW": [8.8, 9.4, 9.9], "RPBE": [4.9, 6.2, 7.2], "range": [5.7, 4.7, 3.9], "range_without_RPBE": [1.8, 1.5, 1.2]}}, "backward": {"rev-vdW-DF2_zero_point_change_to_the_top_eV": -0.12, "rev-vdW-DF2_prefactor_over_the_top_at_300_°C_per_s": "3.1e+12", "log10_rate_constant_per_s": {"rev-vdW-DF2": [-0.9, 1.5, 3.2], "r²SCAN+rVV10": [-1.8, 0.7, 2.5], "optB88-vdW": [-1.8, 0.8, 2.6], "RPBE": [-4.6, -1.6, 0.6], "range": [3.7, 3.1, 2.6], "range_without_RPBE": [0.9, 0.8, 0.7]}}, "from_the_gas": {"about": "Of an ideal gas that is trapped at every collision, and then either leaves or takes this step, on 15 sites a nm².", "collisions_per_site_and_s_at_10_Pa": [5400.0, 4900.0, 4500.0], "log10_chance_per_collision": {"rev-vdW-DF2": [0.0, 0.0, 0.0], "r²SCAN+rVV10": [0.0, 0.0, 0.0], "optB88-vdW": [0.0, 0.0, 0.0], "RPBE": [-11.5, -10.4, -9.6], "range": [11.5, 10.4, 9.6], "range_without_RPBE": [0.0, 0.0, 0.0]}}}, "in_rev-vdW-DF2": {"apart": {"NbH3Cp2*": "H to 1 Si; H to 1 Nb", "NbH2Cp2*": "Nb to 1 Nb and 1 Si; H to 1 Nb", "H*": "H to 1 Nb and 1 Si"}, "along_the_path": {"before": {"eV_against_the_top_on_the_structures_mesh": -0.22, "parting_Nb1–H23_Å": 1.96, "bonded": "Nb to 2 Nb and 2 Si; C to 1 Si; C to 1 Nb (×2); H to 1 Si; H to 1 Nb; H to 2 Nb"}, "top": {"eV_against_the_top_on_the_structures_mesh": 0.0, "parting_Nb1–H23_Å": 2.72, "bonded": "Nb to 2 Nb and 2 Si; C to 1 Si; C to 1 Nb (×2); H to 1 Si; H to 1 Nb; H to 2 Nb"}, "after": {"eV_against_the_top_on_the_structures_mesh": -0.37, "parting_Nb1–H23_Å": 3.76, "bonded": "Nb to 2 Nb and 2 Si; C to 1 Si; C to 1 Nb; H to 1 Si; H to 1 Nb and 1 Si; H to 2 Nb"}}, "at_the_top": {"bonds_to_the_slab_Å": {"Nb1–Si(s)": [2.65, 2.73], "Nb1–Nb(s)": [3.43, 3.49], "C14–Si(s)": [1.96], "C16–Nb(s)": [2.62], "C18–Nb(s)": [2.77], "H22–Si(s)": [1.76], "H23–Nb(s)": [1.89], "H24–Nb(s)": [1.97, 1.98]}, "own_bonds_Å": {"Nb1–C2": 2.4, "Nb1–C4": 2.41, "C2–C4": 1.42, "Nb1–C6": 2.42, "C4–C6": 1.42, "Nb1–C8": 2.44, "C6–C8": 1.42, "Nb1–C10": 2.42, "C2–C10": 1.43, "C8–C10": 1.42, "Nb1–C12": 2.44, "C12–C14": 1.51, "C14–C16": 1.51, "C16–C18": 1.4, "Nb1–C20": 2.34, "C12–C20": 1.44, "C18–C20": 1.45, "Nb1–H22": 1.84, "Nb1–H24": 2.02}, "bader_charge_e": -1.16, "bader_charges_e": {"Nb1": 1.43, "C2": -0.15, "C4": -0.14, "C6": -0.12, "C8": -0.11, "C10": -0.14, "C12": -0.18, "C14": -0.52, "C16": -0.2, "C18": -0.11, "C20": -0.17}, "work_function_eV": {"clean": 4.98, "with_it": 4.12}, "d_band_centre_of_the_bonded_atoms_when_clean_eV": 0.62, "largest_move_of_a_slab_atom_Å": 0.84, "wavenumbers_cm-1": "564i 41 64 76 111 116 148 149 200 212 227 287 316 326 336 358 412 570 587 591 623 684 705 726 739 748 775 787 808 820 822 829 833 868 888 899 905 944 968 984 995 1009 1028 1049 1054 1061 1064 1115 1183 1195 1234 1248 1261 1322 1335 1354 1366 1383 1414 1415 1423 1453 2964 3072 3093 3100 3111 3121 3135 3144 3151 3161", "structure_Å": "Nb1 0.00 0.00 1.67; C2 -1.93 1.28 2.33; H3 -2.42 1.99 1.67; C4 -0.89 1.58 3.25; H5 -0.42 2.55 3.38; C6 -0.60 0.39 3.98; H7 0.14 0.30 4.76; C8 -1.45 -0.65 3.51; H9 -1.48 -1.67 3.87; C10 -2.27 -0.11 2.49; H11 -3.05 -0.63 1.93; C12 2.10 0.66 2.71; H13 1.86 1.42 3.45; C14 3.39 0.81 1.94; H15 4.17 1.32 2.52; C16 3.73 -0.61 1.54; H17 4.72 -0.92 1.21; C18 2.77 -1.47 2.07; H19 2.84 -2.56 2.06; C20 1.85 -0.74 2.90; H21 1.42 -1.22 3.78; H22 -0.04 -1.83 1.80; H23 0.89 2.38 0.72; H24 1.42 0.38 0.28; Nb(s) 1.07 1.77 -1.07; Nb(s) 2.38 -1.07 -0.65; Si(s) -1.29 0.76 -0.52; Si(s) 0.02 -2.23 0.08; Si(s) 3.45 1.43 0.09"}}, "notes": ["Whatever has over nine atoms other than H is in a wider cell than the rest. Each energy is taken against its own cell's clean slab.", "No barrier was sought between the gas and its adsorbed state."], "notes_on_the_results": {"doubts": ["The top moves an atom of the slab by 0.84 Å, so it doesn't simply lie on the face as that was cut."]}, "run_times": ["a search for a fragment's poses with the learned potential PET-MAD (140 atoms): 2,262 s on 16 vCPUs (AMD EPYC).", "a search for a step's saddles with the learned potential PET-MAD (140 atoms): 1,152 s on 16 vCPUs (AMD EPYC).", "rev-vdW-DF2 search for a saddle and its ends in our DFT code, with the learned potential PET-MAD choosing the steps, 2 runs (140 atoms): 928 to 1,148 s each on 16 vCPUs (AMD EPYC, Intel Xeon).", "rev-vdW-DF2 relaxation of a slab in our DFT code (116 atoms): 73 s on 16 vCPUs (AMD EPYC).", "rev-vdW-DF2 single point on a slab in our DFT code, with a search for lower electronic states, 3 runs (116 to 140 atoms): 48 to 367 s each on 16 vCPUs (AMD EPYC, Intel Xeon).", "r²SCAN+rVV10 single point on a slab in our DFT code, with a search for lower electronic states, 2 runs (116 to 140 atoms): 126 to 156 s each on 16 vCPUs (AMD EPYC).", "optB88-vdW single point on a slab in our DFT code, with a search for lower electronic states, 2 runs (116 to 140 atoms): 54 to 70 s each on 16 vCPUs (AMD EPYC, Intel Xeon).", "RPBE single point on a slab in our DFT code, with a search for lower electronic states, 2 runs (116 to 140 atoms): 42 s each on 16 vCPUs (AMD EPYC).", "searches for saddles and their ends with a learned potential, and not DFT (140 atoms): 42 s on one shared H100.", "rev-vdW-DF2 force constants of an adsorbate by finite differences in our DFT code, 4 runs (140 atoms): 887 to 3,574 s each on 16 vCPUs (AMD EPYC, Intel Xeon)."]}